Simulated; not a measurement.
{"series": "Rh(CH2CHCH2)2*, on the clean faces of conductors", "what_changes": "the face", "about": "These values are gathered from the members' own records, and the series may have further members that aren't given here. A pair of members is compared in the methods that have both. The methods disagree on it if two put it in opposite orders, each by more than any stated margin, and it's otherwise too close to tell if one is within that margin. Signs are counted likewise. A percentage is null where the mean size is within the margin. Agreement between methods doesn't show that they're right.", "quantities": [{"quantity": "the energy of Rh(solid) + 6 CH4(g) → Rh(CH2CHCH2)2* + 7 H2(g), in eV", "methods_and_checks": ["Plane-wave PAW DFT. rev-vdW-DF2 made the structures and vibrations, from starts that learned potentials proposed, and r²SCAN+rVV10, optB88-vdW and RPBE are single points on those structures. optB88-vdW is close kin to rev-vdW-DF2, so their agreement shows little, and RPBE has no dispersion, so it binds large fragments too weakly. A star marks what is adsorbed. Each fragment is alone in its cell on a clean face, where a film that grows is crowded and rough. Energies are electronic, with no zero-point energy unless they say so. Against 9 binding energies of H, O and small molecules on Ru, Rh and Ir, derived from measurements, the mean absolute error was 0.33 eV (29% of the mean size) in rev-vdW-DF2, 0.49 (43%) in r²SCAN+rVV10, 0.33 (29%) in optB88-vdW and 0.29 (25%) in RPBE. In rev-vdW-DF2, all of them were too strong. RPBE's error is mostly that of NH₃ and two alkanes, which it binds too weakly or not at all. In rev-vdW-DF2, 7 differences between them of over 0.2 eV (0.61 on average) were 25% off, and 100% had the right sign. So rev-vdW-DF2 missed our pass mark (0.2 eV and 25%, with differences under 50% off and 85% right in sign). Trends between faces are barely tested. No measured case had a halogen, a precursor or a large ligand, or was on Mo or a compound. In all 26 whole reactions that were checked against tabulated enthalpies (of metal halides, carbonyls and RuO₄), all four methods put the way from the gaseous precursor to the film too far uphill, by a mean 1.6 to 1.9 eV a molecule (47% to 57% of the mean size). Their spread doesn't show this error, and how it's shared among the steps is unknown."], "members": [{"member": "MnP-type RhSi(011)", "rev-vdW-DF2": 4.71, "r²SCAN+rVV10": 5.14, "optB88-vdW": 4.65, "RPBE": 6.64}, {"member": "Rh(100)", "rev-vdW-DF2": 3.99, "r²SCAN+rVV10": 4.12, "optB88-vdW": 4.05, "RPBE": 6.41}, {"member": "Rh(111)", "rev-vdW-DF2": 4.95, "r²SCAN+rVV10": 5.27, "optB88-vdW": 4.87, "RPBE": 7.11}, {"member": "Rh(211)", "rev-vdW-DF2": 3.59, "r²SCAN+rVV10": 3.79, "optB88-vdW": 3.62, "RPBE": 5.97}, {"member": "RhAl(110)", "rev-vdW-DF2": 5.02, "r²SCAN+rVV10": 5.4, "optB88-vdW": 5.08, "RPBE": 7.12}], "agreement": {"margin": 0.05, "all methods but RPBE": {"on_each_member's_sign": {"agree": 5, "disagree": 0}, "on_each_pair's_order": {"agree": 10, "disagree": 0}}, "all methods": {"on_each_member's_sign": {"agree": 5, "disagree": 0}, "on_each_pair's_order": {"agree": 9, "disagree": 0, "too_close_to_tell": 1}}, "r²SCAN+rVV10 against rev-vdW-DF2": {"on_each_member's_sign": {"agree": 5, "disagree": 0}, "on_each_pair's_order": {"agree": 10, "disagree": 0}, "mean_difference": 0.292, "mean_absolute_difference_as_percent_of_the_mean_size": 6.6, "mean_absolute_difference_in_changes_between_members_as_percent_of_their_mean_size": 20.4}, "optB88-vdW against rev-vdW-DF2": {"on_each_member's_sign": {"agree": 5, "disagree": 0}, "on_each_pair's_order": {"agree": 10, "disagree": 0}, "mean_difference": 0.002, "mean_absolute_difference_as_percent_of_the_mean_size": 1.3, "mean_absolute_difference_in_changes_between_members_as_percent_of_their_mean_size": 10.5}, "RPBE against rev-vdW-DF2": {"on_each_member's_sign": {"agree": 5, "disagree": 0}, "on_each_pair's_order": {"agree": 9, "disagree": 0, "too_close_to_tell": 1}, "mean_difference": 2.2, "mean_absolute_difference_as_percent_of_the_mean_size": 49.4, "mean_absolute_difference_in_changes_between_members_as_percent_of_their_mean_size": 33.0}}}]}